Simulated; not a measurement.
{"formula": "CaPd2F8", "space_group": "C2/m", "property": "lattice thermal conductivity", "of": {"temperature_K": 300}, "method": {"name": "harmonic phonons by finite displacements in r²SCAN", "program": "Our DFT code for the forces and phonopy 4.13 for the interpolation, with our own scripts for the force constants and sums", "known_error": "In our tests of r²SCAN, 11 of 136 crystals with a measured structure had an imaginary mode, and in 7 crystals whose lowest mode was at 20i to 73i cm⁻¹, VASP's lay within 9 cm⁻¹ of it."}, "notes": ["Wavevectors q are in the reciprocal axes of the conventional cell.", "The remaining notes are on the crystal's structure and ground state.", "r²SCAN can choose the wrong magnetic order, or give one to a crystal that really has none."], "caution": "The crystal's structure or ground state is in some doubt; see the notes after the results.", "structure": {"cell": {"a": 9.705, "b": 7.202, "c": 4.492, "beta": 93.79}, "sites": [["Ca", "2a", 0, 0, 0], ["Pd", "4i", 0.3821, 0, 0.7421], ["F", "4i", 0.1842, 0, 0.7299], ["F", "4i", 0.4102, 0, 0.2445], ["F", "8j", 0.1148, 0.2323, 0.2528]], "relaxed_in": "r²SCAN", "starting_structure": "a calculated one from the Alexandria database"}, "values": {"conductivity_W_per_m_K": null}, "ground_state": {"method": "r²SCAN", "program": "our DFT code", "energy_above_hull_meV_per_atom": 69, "magnetic_order": "antiferromagnetic"}, "notes_on_the_results": {"notes": ["No conductivity was calculated, since the Boltzmann equation needs every phonon to be real.", "There are imaginary modes at 1 of the 6 wavevectors that were calculated. The lowest calculated mode is 21i cm⁻¹ at the zone-boundary point q = (1, 0, 0). It has 49% of its kinetic energy on Pd, 34% on F and 17% on Ca, and moves the atoms mostly along a. Ca moves furthest. So the crystal would probably distort at 0 K, unless zero-point motion prevents it. Heat can make such a structure stable, which harmonic phonons can't show. The interpolation between the waves goes down to 31i cm⁻¹, which may be its own error.", "The remaining notes are on the crystal's structure and ground state.", "Without a U, the gap in r²SCAN of a compound with moments on an open d shell can be several times too narrow."]}, "run_times": {"this_property": ["Our DFT code, r²SCAN single point, 92 runs (spin-polarised): from 26 s to 71 s (both of those: 22 atoms, 96 k-points) on 16 vCPUs, summing to 61 min.", "Our DFT code, PBEsol+U single point, 4 runs (22 atoms, spin-polarised): from 10 s (18 k-points, light settings) to 16 s (32 k-points) on 4 vCPUs (AMD EPYC), summing to 48 s.", "Our DFT code, PBEsol+U single point (22 atoms, 144 k-points, spin-polarised): 13 s on 16 vCPUs (AMD EPYC).", "Our DFT code, PBEsol+U search for the lowest filling of the orbitals, 2 runs (22 atoms, 2×2×2 k-mesh, spin-polarised, light settings): 8 to 11 s each on 4 vCPUs (AMD EPYC).", "Our DFT code, PBEsol+U relaxation (22 atoms, 32 k-points, spin-polarised, 6 steps): 13 s on 16 vCPUs (AMD EPYC).", "Our DFT code, PBEsol+U single point with band energies, 2 runs (22 atoms, 144 k-points, spin-polarised): 22 s (bands at 76 k-points) and 22 s (bands at 57 k-points) on 16 vCPUs (AMD EPYC).", "Our DFT code, PBEsol+U DFPT permittivity and Born charges with their ground state (22 atoms, 45 k-points, further k-points of its own for the field's response, spin-polarised): 72 s on 16 vCPUs (AMD EPYC).", "phonopy, phonon spectrum and thermal properties from given force constants (11 atoms): 9 s on 4 vCPUs (Intel Xeon).", "phonopy, phonon density of states from given force constants (11 atoms): 4 s on 4 vCPUs (Intel Xeon).", "Together these used 17 vCPU-hours."]}}